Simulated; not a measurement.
{"formula": "MgPd2Ga", "space_group": "Fm-3m", "property": "relaxed structure and formation energy", "method": {"name": "r²SCAN", "program": "dft", "known_error": "On alloys and other crystals with few anions or none in our tests, it missed measured formation enthalpies by 0.05 eV per atom and volumes by 1.5% on average. Its competing phases and elements may have used any of our builds. Put on one zero, their energies agreed within 0.13 meV per atom in nine of ten, but about one magnetic run in fifty ended in another state."}, "notes": ["A learned potential took the relaxation's first steps, and DFT finished it. No distortion of lower symmetry was looked for, except any that an order of spins or orbitals brings, so the crystal may be unstable against one.", "The hull is built from a list of measured and predicted phases of these elements, in the same method. Most of those were relaxed by a learned potential and then loosely by DFT, which in a few left the potential's cell as it was.", "In our tests the cohesive energies of 22 transition metals missed by 0.4 eV per atom on average, and a compound carries its elements' errors in proportion.", "The states at the Fermi level are averaged over about 0.1 eV.", "The formation energy is relative to hcp Mg, fcc Pd (ferromagnetic in r²SCAN, unlike the real metal; the moments lower that metal by about 10 meV per Pd atom) and α-Ga.", "Our list of phases has no other structure of this formula, so none was compared.", "The relaxed crystal is itself among the listed phases, one from the Materials Project."], "structure": {"cell": {"a": 6.199}, "sites": [["Mg", "4a", 0, 0, 0], ["Pd", "8c", 0.25, 0.25, 0.25], ["Ga", "4b", 0.5, 0.5, 0.5]], "relaxed_in": "r²SCAN", "before_relaxation": {"source": "a calculated one from the Alexandria database", "space_group": "Fm-3m", "cell": {"a": 6.254}, "sites": [["Mg", "4a", 0, 0, 0], ["Pd", "8c", 0.25, 0.25, 0.25], ["Ga", "4b", 0.5, 0.5, 0.5]]}}, "values": {"formation_energy_eV_per_atom": -0.71, "energy_above_hull_meV_per_atom": 0, "cohesive_energy_eV_per_atom": 3.9, "band_gap_eV": 0.0, "states_at_fermi_level_per_eV_per_atom": 0.37, "unenhanced_sommerfeld_coefficient_mJ_per_K2_per_mol_of_atoms": 0.88, "density_g_per_cm3": 8.56, "volume_Å3_per_atom": 14.89, "magnetic_order": "none", "dimensions_of_bonding": 3, "is_polar": false, "nearest_neighbours_Å": {"Mg–Pd": 2.68, "Pd–Ga": 2.68}, "neighbours": {"Mg": "8 Pd at 2.68 Å and 6 Ga at 3.10 Å", "Pd": "4 Ga at 2.68 Å, 4 Mg at 2.68 Å and 6 Pd at 3.10 Å", "Ga": "8 Pd at 2.68 Å and 6 Mg at 3.10 Å"}, "lowest_mixture_of_other_formulas": [{"formula": "Mg2Pd3Ga", "space_group": "P-3m1", "share_of_atoms": 0.75, "formation_energy_eV_per_atom": -0.717, "structure_is_by_analogy": true}, {"formula": "PdGa", "space_group": "P2_13", "share_of_atoms": 0.25, "formation_energy_eV_per_atom": -0.656, "structure_is_from": "the Materials Project"}], "energy_above_that_mixture_meV_per_atom": -8}, "notes_on_the_results": {"notes": ["No lower state came from starting with parallel spins."]}, "run_times": {"relaxation_and_ground_state": ["The learned potential PET-MAD, first guess at the structure, which DFT may not use (4 atoms): 13 s on 4 vCPUs (AMD EPYC).", "r²SCAN single point, 4 runs (4 atoms): from 3 s (8×8×8 k-mesh, light settings) to 5 s (8×8×8 k-mesh, spin-polarised, light settings) on 4 vCPUs, summing to 16 s.", "r²SCAN relaxation, 2 runs (4 atoms): 7 s (9×9×9 k-mesh, 5 steps) and 8 s (15×15×15 k-mesh, 4 steps) on 4 vCPUs (AMD EPYC).", "r²SCAN single point with band energies (4 atoms, 9×9×9 k-mesh, bands at 132 k-points): 7 s on 4 vCPUs (AMD EPYC).", "Together these used 3.4 vCPU-minutes."]}}